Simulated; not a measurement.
{"case": "La in place of Ni at the interface of NiSi(001) on Si(001)", "method": "The results below are calculated by density functional theory, and not measured. Each follows the name of its functional. The learned potential PET-MAD relaxed 264 starting structures. From its lowest, undistorted sites and displacements of the best, r²SCAN in our DFT code (PAW, 500 eV, Gaussian smearing of 0.1 eV) relaxed 26 to 0.02 eV/Å on a shifted 3×2 k-mesh, and gave the listed sites' values on 5×4. The slab has a dipole correction. Its two ends are held, at the distance that PET-MAD's relaxation or else the clean cell gave, unless r²SCAN's stress across it was over 0.3 GPa and so reset that. HSE06, also in our DFT code, ran on the whole cell at r²SCAN's structures. Its value is its difference from r²SCAN on 3×2, added to r²SCAN's. Taking that on 2×2 instead moves the energies and shifts that are given by up to 0.05 eV. For 2 of HSE06's sites our DFT code warned that a state with a gap or unpaired electrons might lie lower, which wasn't pursued. Band edges are the bulk crystal's in the same functional, placed in the cell by the potential at its atoms. For the lower density, only each region's lowest site, and any undistorted rival of a distorted one, were relaxed again by r²SCAN in a wider cell, with spin where they had it and values on 2×3. The meshes leave a change of under about 0.03 eV between the densities unresolved. A site has spin only where a moment is given. Nothing has spin–orbit coupling.", "check_against_measurements": "This method failed its check against measurements: r²SCAN missed 14 segregation and partition energies at silicides and germanides by 0.46 eV (root mean square), against 0.28 eV for guessing zero, though nearly all of those rest on one study each and about half weren't at equilibrium. Its shifts at the lowest site missed 22 measured changes in the effective barrier, mostly at unknown densities of dopant, by 0.26 eV, against 0.29 eV for guessing no change, and had the right sign for only 11 of the 15 that were 0.1 eV or more. No measurement tested the segregation energy from the semiconductor's interior, which site is lowest, the barriers themselves, or any value in HSE06 or at the lower density.", "numerical_checks": "In 24 cases at contacts, r²SCAN single points in VASP came within 0.08 eV of our DFT code's for one segregation energy each and any shift, and a finer k-mesh moved those by up to 0.04 eV. A longer search found no lower site for that energy but for a form of Se in Si that only a dense sheet can take. A slab thinner by a fifth moved four dopants' energies at one contact by up to 0.07 eV from the semiconductor's interior and 0.13 eV from the metal's.", "limits": "This is one ordered interface at 0 K, with one dopant atom in each cell. It has no steps, dislocations, vacancies, clusters or second phases, which can dominate a real sample, and nothing tests whether so much of the dopant would dissolve.", "interface": "Calculated figures here are r²SCAN's, unless another method is named. NiSi (MnP type, space group Pnma, with a = 5.11, b = 3.35 and c = 5.57 Å before straining) is laid with its (001) face on Si(001), and its [2 1 0] direction along the semiconductor's [0 1 0]. The semiconductor has r²SCAN's own lattice, and the contact is strained to fit it, by +1.3% along that direction and +2.7% across it, with a shear strain of 0.5%. That leaves it under a mean tension of 3.5 GPa, which a relaxed film lacks. That stress lowers a dopant's energy inside the contact by about 0.11 eV for each 5 Å³ that it adds, and does the opposite for one that shrinks the crystal. This orientation was picked because it fits a small cell, and needn't be the one in which a real film grows. The Si ends in a plane of 5 Si (a whole one has 6), with 1 bond between those atoms. The next plane has 1 Ni, and the one over it 6 Si. At the interface, 1 Si and 1 Ni lie off the contact's own sites, and are counted with it. The bonds from the semiconductor to the contact, up to 1.2 times the sum of the covalent radii, are 8 Si–Ni of 2.30 to 2.79 Å and 7 Si–Si of 2.32 to 2.61 Å. The slab has 30 Å of the semiconductor under 17 Å of the contact. The contact's far face is held on the strained crystal's sites, and is bare. Hydrogen closes every bond of the semiconductor's far face. The learned potential PET-MAD searched over where each crystal ends and how the two lie, with single atoms of Ni and Si added or removed, and r²SCAN relaxed 10 of its lowest structures. The lowest of those was taken. Short anneals with that potential then found no lower arrangement of the same atoms, and in r²SCAN another is only 0.07 eV higher. The search may have missed a lower structure, and kept only abrupt ones, so any mixing or further reaction of the two crystals is left out. The structure wasn't compared with a measured one.", "definitions": "The segregation energy is that of the cell with La on the lowest site found at the interface, less that with it on the lowest found in one side's interior, both in place of Ni. It is negative where the dopant prefers the interface, which reaches from about 3.4 Å under the boundary to 3.7 Å over it. The boundary is the height at which Si, below, meets NiSi. The energies in sites count from that lowest site at the interface. Every cell is neutral and has one dopant, so in an interior too the dopants form a sheet. Its carriers can pass to the other side, 1 to 2 nm away, so that reference isn't a bulk crystal's at a set Fermi level. The shift is the doped cell's barrier for electrons less the clean cell's, from the electrostatic potential at the deep atoms of each side, so that it includes any band bending in the first 1 to 2 nm. The barrier for holes changes by as much the other way. A barrier lies between the Fermi level and a band edge of bulk Si, and is negative where the Fermi level is in that band. La was also tried in place of Si or as an interstitial, with DFT only where the potential put that near the lowest. Sites that replace different atoms are compared at the chemical potentials that the crystals Si and NiSi set.", "warnings": ["In r²SCAN the fit leaves NiSi under a mean tension of 3.5 GPa, which can move a misfitting dopant's energy there by tenths of an eV from a relaxed film's.", "Some of these results are doubtful; see the notes after them."], "dopant_density_in_1e14_per_cm2": 1.12, "segregation_energy_eV": {"from the interior of NiSi": {"r2SCAN": -3.94, "HSE06": -4.37}}, "electron_barrier_shift_eV": {"r2SCAN": -0.22, "HSE06": -0.27}, "lowest_site_at_the_interface": {"relaxed_in": "r2SCAN", "place": "the interface", "sort": "in place of Ni", "height_over_the_boundary_A": 0.6, "neighbours": "13 Si at 2.89 to 3.75 Å and 5 Ni at 3.01 to 3.76 Å", "replaces_atom": 159, "moved_off_that_site_A": 1.8}, "barriers_eV": {"r2SCAN": {"clean": {"for electrons": 0.67, "for holes": 0.11}, "doped": {"for electrons": 0.45, "for holes": 0.33}}, "HSE06": {"clean": {"for electrons": 0.9, "for holes": 0.25}, "doped": {"for electrons": 0.63, "for holes": 0.52}}}, "at_a_lower_density_in_r2SCAN": {"dopant_density_in_1e14_per_cm2": 0.56, "segregation_energy_eV": {"from the interior of NiSi": -4.08}, "electron_barrier_shift_eV": -0.1, "neighbours_at_the_interface": "13 Si at 2.90 to 3.72 Å and 5 Ni at 3.02 to 3.75 Å"}, "over_all_sorts_of_site_in_r2SCAN": {"lowest_sort": {"at the interface": "as an interstitial", "inside Si": "in place of Si", "inside NiSi": "in place of Si"}, "segregation_energy_eV": {"from the interior of Si": -4.52, "from the interior of NiSi": -4.14}, "electron_barrier_shift_eV": -0.32}, "sites": [{"relaxed_in": "r2SCAN", "place": "the interior of Si", "sort": "in place of Si", "height_over_the_boundary_A": -16.4, "neighbours": "9 Si at 2.82 to 3.59 Å", "replaces_atom": 63, "moved_off_that_site_A": 0.9, "largest_move_of_another_atom_A": 1.0, "moment_muB": {"r2SCAN": 0.9}, "counts_as_the_interface": false, "energy_eV": {"r2SCAN": 4.15}, "raises_the_upper_ends_levels_against_the_lowers_by_eV": {"r2SCAN": 0.26}}, {"relaxed_in": "r2SCAN", "place": "the interior of Si", "sort": "in place of Si", "height_over_the_boundary_A": -13.4, "neighbours": "9 Si at 2.82 to 3.61 Å", "replaces_atom": 74, "moved_off_that_site_A": 0.9, "largest_move_of_another_atom_A": 1.0, "moment_muB": {"r2SCAN": 0.8}, "counts_as_the_interface": false, "energy_eV": {"r2SCAN": 4.13}, "raises_the_upper_ends_levels_against_the_lowers_by_eV": {"r2SCAN": 0.29}}, {"relaxed_in": "r2SCAN", "place": "the interface", "sort": "as an interstitial", "height_over_the_boundary_A": -0.1, "neighbours": "10 Si at 2.98 to 3.55 Å and 5 Ni at 3.07 to 3.42 Å", "largest_move_of_another_atom_A": 1.5, "counts_as_the_interface": true, "energy_eV": {"r2SCAN": -0.39, "HSE06": -0.29}, "electron_barrier_shift_eV": {"r2SCAN": -0.32, "HSE06": -0.39}}, {"relaxed_in": "r2SCAN", "place": "the second atomic layer of NiSi", "sort": "in place of Si", "height_over_the_boundary_A": 0.6, "neighbours": "5 Ni at 2.84 to 3.69 Å and 10 Si at 3.05 to 3.68 Å", "replaces_atom": 177, "moved_off_that_site_A": 0.9, "largest_move_of_another_atom_A": 1.0, "counts_as_the_interface": true, "energy_eV": {"r2SCAN": -0.32}, "electron_barrier_shift_eV": {"r2SCAN": -0.21}}, {"relaxed_in": "r2SCAN", "place": "the interface", "sort": "in place of Ni", "height_over_the_boundary_A": 0.6, "neighbours": "13 Si at 2.89 to 3.75 Å and 5 Ni at 3.01 to 3.76 Å", "replaces_atom": 159, "moved_off_that_site_A": 1.8, "counts_as_the_interface": true, "energy_eV": {"r2SCAN": 0.0, "HSE06": 0.0}, "electron_barrier_shift_eV": {"r2SCAN": -0.22, "HSE06": -0.27}}, {"relaxed_in": "r2SCAN", "place": "the interface", "sort": "in place of Ni", "height_over_the_boundary_A": 0.7, "neighbours": "10 Si at 2.99 to 3.53 Å and 4 Ni at 3.14 to 3.56 Å", "replaces_atom": 175, "moved_off_that_site_A": 1.4, "largest_move_of_another_atom_A": 1.2, "counts_as_the_interface": true, "energy_eV": {"r2SCAN": 0.33}, "electron_barrier_shift_eV": {"r2SCAN": -0.25}}, {"relaxed_in": "r2SCAN", "place": "the fourth atomic layer of NiSi", "sort": "in place of Ni", "height_over_the_boundary_A": 1.2, "neighbours": "6 Ni at 2.84 to 3.71 Å and 10 Si at 2.93 to 3.46 Å", "replaces_atom": 184, "moved_off_that_site_A": 1.3, "largest_move_of_another_atom_A": 1.2, "counts_as_the_interface": true, "energy_eV": {"r2SCAN": 0.39}, "electron_barrier_shift_eV": {"r2SCAN": -0.19}}, {"relaxed_in": "r2SCAN", "place": "the interface", "sort": "in place of Ni", "height_over_the_boundary_A": 1.5, "neighbours": "6 Ni at 2.76 to 3.70 Å and 10 Si at 2.90 to 3.65 Å", "replaces_atom": 152, "moved_off_that_site_A": 1.3, "largest_move_of_another_atom_A": 1.7, "counts_as_the_interface": true, "energy_eV": {"r2SCAN": 0.3}, "electron_barrier_shift_eV": {"r2SCAN": -0.08}}, {"relaxed_in": "r2SCAN", "place": "the interior of NiSi", "sort": "in place of Ni", "height_over_the_boundary_A": 6.7, "neighbours": "8 Ni at 2.70 to 3.50 Å and 9 Si at 2.80 to 3.43 Å", "replaces_atom": 224, "moved_off_that_site_A": 0.8, "largest_move_of_another_atom_A": 1.8, "counts_as_the_interface": false, "energy_eV": {"r2SCAN": 3.94, "HSE06": 4.37}}, {"relaxed_in": "r2SCAN", "place": "the interior of NiSi", "sort": "in place of Si", "height_over_the_boundary_A": 8.3, "neighbours": "7 Ni at 2.56 to 3.13 Å and 10 Si at 2.95 to 3.57 Å", "replaces_atom": 243, "counts_as_the_interface": false, "energy_eV": {"r2SCAN": 3.75}}, {"relaxed_in": "r2SCAN", "place": "the interior of NiSi", "sort": "in place of Si", "height_over_the_boundary_A": 8.3, "neighbours": "7 Ni at 2.59 to 3.11 Å and 10 Si at 2.97 to 3.56 Å", "replaces_atom": 259, "counts_as_the_interface": false, "energy_eV": {"r2SCAN": 3.86}}], "change_in_an_electrons_potential_energy": {"about": "In r²SCAN, with the dopant on that lowest site: the median over the other atoms in slices of 4 Å, against the deep atoms of Si.", "height_over_the_boundary_A": [-29, -26, -22, -18, -14, -10, -5, -2, 2, 6, 10, 14, 16], "eV": [0.0, 0.0, 0.0, 0.0, 0.0, 0.0, -0.01, 0.03, 0.2, 0.22, 0.22, 0.22, 0.22]}, "structures": {"about": "Cartesian positions in Å, both relaxed in r²SCAN. The doped one has the lowest site at the interface, and began from PET-MAD's relaxed structure. Atoms count from 1.", "cell": [[3.8496, 7.6993, 0.0], [-7.6993, 7.6993, 0.0], [0.0, 0.0, 60.9708]], "boundary_z": 37.75, "held_atoms": [1, 2, 9, 10, 17, 18, 25, 26, 33, 34, 41, 42, 49, 50, 51, 52, 53, 54, 55, 56, 57, 58, 59, 60, 204, 205, 206, 207, 220, 221, 222, 223, 236, 237, 238, 239, 252, 253, 254, 255, 268, 269, 270, 271], "clean": ["Si 3.535 7.681 7.873", "Si 0.033 1.907 9.158", "Si -5.745 5.756 10.518", "Si -5.783 7.681 11.877", "Si -0.008 11.530 13.237", "Si -3.854 5.755 14.597", "Si 1.920 9.605 15.958", "Si -1.929 3.830 17.319", "Si -0.315 3.832 7.873", "Si 0.033 5.756 9.159", "Si -5.746 9.605 10.518", "Si 1.917 3.831 11.877", "Si -3.858 7.680 13.237", "Si -3.854 9.605 14.598", "Si -1.929 5.755 15.958", "Si -1.929 7.679 17.318", "Si -0.315 7.681 7.873", "Si 0.033 9.606 9.159", "Si 1.954 5.756 10.518", "Si 1.917 7.681 11.877", "Si -3.858 11.530 13.237", "Si -3.854 13.454 14.597", "Si -1.929 9.605 15.958", "Si -1.929 11.529 17.319", "Si -0.315 11.531 7.873", "Si -3.817 5.756 9.159", "Si -1.896 1.906 10.518", "Si -1.933 3.831 11.877", "Si 3.842 7.680 13.237", "Si -0.005 1.906 14.597", "Si -1.930 13.454 15.958", "Si -5.779 7.679 17.318", "Si -4.165 7.681 7.873", "Si -3.817 9.606 9.159", "Si -1.896 5.756 10.518", "Si -1.933 7.681 11.877", "Si -0.008 3.831 13.237", "Si -0.005 5.755 14.597", "Si -5.779 9.605 15.958", "Si -5.779 11.529 17.319", "Si -4.164 11.531 7.873", "Si -3.816 13.456 9.159", "Si -1.896 9.605 10.518", "Si -1.933 11.530 11.877", "Si -0.008 7.680 13.237", "Si -0.005 9.605 14.598", "Si 1.920 5.755 15.958", "Si 1.920 7.679 17.318", "H 2.062 7.680 7.670", "H -7.448 7.681 6.500", "H 0.252 3.832 6.500", "H -1.788 3.831 7.670", "H -1.788 7.683 7.670", "H 0.252 7.680 6.501", "H -1.788 11.531 7.670", "H -3.599 3.832 6.500", "H -5.638 7.681 7.670", "H -3.597 7.682 6.500", "H -5.637 11.531 7.671", "H -3.597 11.531 6.501", "Si -3.854 15.378 18.679", "Si -0.004 1.904 20.039", "Si -1.928 13.454 21.402", "Si -5.778 7.680 22.763", "Si -0.003 11.527 24.118", "Si -3.856 5.751 25.477", "Si 1.924 9.603 26.849", "Si -1.931 3.830 28.212", "Si -3.853 15.369 29.562", "Si -0.005 3.830 18.680", "Si -0.004 5.755 20.040", "Si -5.779 9.603 21.399", "Si -5.778 11.527 22.759", "Si -3.853 7.681 24.125", "Si -3.852 9.607 25.487", "Si -1.932 5.746 26.836", "Si -1.925 7.673 28.185", "Si -0.009 3.836 29.577", "Si -0.004 7.679 18.678", "Si -0.004 9.603 20.039", "Si 1.921 5.755 21.402", "Si 1.921 7.679 22.764", "Si -3.852 11.526 24.119", "Si -3.852 13.449 25.479", "Si -1.923 9.611 26.846", "Si -1.925 11.536 28.213", "Si -0.003 7.657 29.543", "Si -0.004 11.529 18.680", "Si -3.854 5.755 20.040", "Si 1.921 9.602 21.400", "Si -1.928 3.829 22.758", "Si -3.853 15.379 24.125", "Si -0.003 1.907 25.485", "Si -1.929 13.452 26.841", "Si -5.780 7.679 28.197", "Si -0.003 11.531 29.582", "Si -3.854 7.679 18.678", "Si -3.854 9.603 20.039", "Si -1.929 5.756 21.401", "Si -1.928 7.680 22.763", "Si -0.004 3.827 24.118", "Si -0.004 5.748 25.481", "Si -5.779 9.610 26.848", "Si -5.777 11.531 28.218", "Si -3.848 7.685 29.541", "Si -3.854 11.529 18.680", "Si -3.853 13.454 20.041", "Si -1.929 9.602 21.399", "Si -1.928 11.526 22.758", "Si -0.003 7.679 24.126", "Si 0.000 9.606 25.484", "Si 1.923 5.744 26.839", "Si 1.926 7.666 28.195", "Si -3.847 11.535 29.580", "Si -0.022 1.896 30.914", "Si -5.741 5.768 32.292", "Si -5.772 7.706 33.649", "Si 0.009 11.466 35.071", "Si -4.063 5.712 36.398", "Si -1.727 1.905 37.974", "Si -0.002 5.762 30.946", "Si -5.784 9.593 32.247", "Si -5.773 11.502 33.606", "Si -3.907 7.696 35.088", "Si -3.691 9.689 36.354", "Si -2.002 5.783 37.556", "Si -0.018 9.568 30.900", "Si 1.926 5.772 32.310", "Si 1.911 7.706 33.685", "Si -3.771 11.503 34.866", "Si -3.848 13.397 36.214", "Si -2.267 7.785 38.707", "Si -3.834 5.784 30.920", "Si 1.890 9.587 32.263", "Si -1.997 3.822 33.589", "Si 0.010 0.012 35.015", "Si 0.012 1.956 36.363", "Si -2.168 13.195 37.837", "Si -3.844 9.594 30.916", "Si -1.930 5.791 32.313", "Si -1.928 7.685 33.750", "Si -0.072 3.782 34.877", "Si -0.032 5.691 36.228", "Si -5.747 10.341 37.471", "Si -3.840 13.460 30.950", "Si -1.921 9.555 32.285", "Si -1.840 11.497 33.589", "Si 0.027 7.764 35.120", "Si 0.037 9.645 36.636", "Si 1.928 5.040 37.331", "Ni -5.861 9.662 39.691", "Ni 0.779 4.334 40.373", "Si -3.802 9.717 38.960", "Si -4.628 11.447 40.749", "Ni -2.969 8.458 42.410", "Ni -4.143 10.689 43.003", "Si -5.232 9.022 41.822", "Si 1.263 3.597 43.589", "Ni -0.466 6.515 39.768", "Ni -1.244 9.086 40.318", "Si 1.891 6.129 39.381", "Si 0.825 8.195 40.809", "Ni 2.346 5.218 42.394", "Ni 1.210 7.523 43.044", "Si 0.089 5.824 41.917", "Si -1.030 8.241 43.635", "Ni -2.566 11.567 39.612", "Ni -3.786 13.638 40.447", "Si -0.415 10.983 39.132", "Si -5.179 5.426 40.746", "Ni 0.052 9.830 42.382", "Ni -1.050 12.223 43.012", "Si -2.165 10.650 41.739", "Si -3.324 12.884 43.521", "Ni 2.879 8.185 39.696", "Ni -2.376 2.676 40.278", "Si -6.408 7.429 39.241", "Si -0.033 2.162 40.918", "Ni -6.016 6.835 42.350", "Ni 0.485 1.402 43.096", "Si 3.219 7.462 41.904", "Si -1.842 2.031 43.618", "Ni -3.042 5.229 39.689", "Ni -4.279 7.652 40.189", "Si -1.078 4.114 39.054", "Si -2.252 6.872 41.066", "Ni -0.762 3.649 42.432", "Ni -1.870 5.993 43.142", "Si -2.930 4.332 41.829", "Si -4.090 6.748 43.606", "Ni -1.899 9.864 37.856", "Ni -5.660 9.812 45.120", "Ni 0.883 4.401 45.786", "Si -3.396 9.184 44.576", "Si -4.540 11.441 46.317", "Ni -2.997 8.345 47.832", "Ni -5.662 9.812 50.557", "Ni 0.883 4.413 51.214", "Ni -4.153 10.652 48.504", "Si -3.394 9.131 50.017", "Si -5.266 9.025 47.302", "Si 1.271 3.621 49.037", "Si -4.553 11.446 51.802", "Ni -3.007 8.348 53.259", "Ni -4.162 10.658 53.937", "Si -5.272 9.029 52.725", "Si 1.272 3.640 54.471", "Ni -0.269 6.713 45.117", "Ni -1.424 9.052 45.796", "Si 1.985 6.023 44.569", "Si 0.834 8.346 46.332", "Ni 2.389 5.254 47.828", "Ni -0.272 6.728 50.559", "Ni -1.425 9.032 51.223", "Ni 1.233 7.555 48.509", "Si 1.997 6.041 50.020", "Si 0.123 5.926 47.297", "Si -1.034 8.247 49.049", "Si 0.834 8.366 51.802", "Ni 2.382 5.269 53.259", "Ni 1.227 7.579 53.937", "Si 0.117 5.949 52.725", "Si -1.038 8.259 54.471", "Ni -2.580 11.380 45.085", "Ni -3.731 13.657 45.746", "Si -0.329 10.685 44.543", "Si -1.472 12.988 46.323", "Ni 0.073 9.875 47.836", "Ni -2.580 11.353 50.559", "Ni -3.732 13.654 51.218", "Ni -1.078 12.191 48.509", "Si -0.315 10.665 50.019", "Si -2.190 10.575 47.287", "Si -3.342 12.871 49.044", "Si -1.473 12.986 51.803", "Ni 0.073 9.888 53.259", "Ni -1.082 12.198 53.937", "Si -2.192 10.569 52.725", "Si -3.347 12.879 54.471", "Ni 2.803 8.238 45.111", "Ni -2.222 2.855 45.793", "Si -6.454 7.588 44.573", "Si 0.059 2.181 46.320", "Ni -6.080 6.805 47.826", "Ni 2.806 8.269 50.560", "Ni -2.194 2.874 51.222", "Ni 0.459 1.401 48.505", "Si -6.474 7.587 50.016", "Si 3.204 7.461 47.295", "Si -1.810 2.081 49.048", "Si 0.065 2.207 51.802", "Ni -6.087 6.809 53.259", "Ni 0.458 1.419 53.937", "Si 3.197 7.489 52.725", "Si -1.807 2.100 54.471", "Ni -3.364 5.193 45.120", "Ni -4.494 7.520 45.782", "Si -1.099 4.472 44.618", "Si -2.240 6.822 46.326", "Ni -0.705 3.707 47.825", "Ni -3.352 5.193 50.558", "Ni -4.503 7.495 51.216", "Ni -1.845 6.022 48.505", "Si -1.086 4.501 50.016", "Si -2.967 4.398 47.293", "Si -4.109 6.712 49.042", "Si -2.245 6.828 51.801", "Ni -0.697 3.729 53.259", "Ni -1.852 6.039 53.937", "Si -2.962 4.410 52.725", "Si -4.117 6.719 54.471"], "doped": ["Si 3.535 7.681 7.769", "Si 0.033 1.907 9.054", "Si -5.747 5.751 10.414", "Si -5.791 7.675 11.773", "Si -0.018 11.520 13.132", "Si -3.869 5.745 14.492", "Si 1.904 9.591 15.853", "Si -1.950 3.815 17.214", "Si -0.315 3.832 7.769", "Si 0.033 5.756 9.055", "Si -5.748 9.601 10.413", "Si 1.909 3.825 11.772", "Si -3.867 7.671 13.133", "Si -3.869 9.595 14.493", "Si -1.945 5.740 15.853", "Si -1.950 7.664 17.213", "Si -0.315 7.681 7.769", "Si 0.033 9.606 9.055", "Si 1.952 5.751 10.413", "Si 1.909 7.675 11.772", "Si -3.867 11.520 13.132", "Si -3.869 13.444 14.492", "Si -1.945 9.591 15.853", "Si -1.950 11.514 17.214", "Si -0.315 11.531 7.769", "Si -3.817 5.756 9.055", "Si -1.897 1.902 10.413", "Si -1.941 3.825 11.772", "Si 3.832 7.671 13.133", "Si -0.019 1.895 14.493", "Si -1.945 13.440 15.853", "Si -5.800 7.664 17.213", "Si -4.165 7.681 7.769", "Si -3.817 9.606 9.055", "Si -1.898 5.751 10.414", "Si -1.941 7.675 11.773", "Si -0.018 3.821 13.132", "Si -0.019 5.745 14.492", "Si -5.795 9.591 15.853", "Si -5.800 11.514 17.214", "Si -4.164 11.531 7.769", "Si -3.816 13.456 9.055", "Si -1.898 9.601 10.413", "Si -1.941 11.524 11.772", "Si -0.018 7.671 13.132", "Si -0.019 9.595 14.493", "Si 1.904 5.740 15.853", "Si 1.900 7.664 17.213", "H 2.062 7.680 7.566", "H -7.448 7.681 6.396", "H 0.252 3.832 6.396", "H -1.788 3.831 7.566", "H -1.788 7.683 7.566", "H 0.252 7.680 6.396", "H -1.788 11.531 7.566", "H -3.599 3.832 6.396", "H -5.638 7.681 7.566", "H -3.597 7.682 6.396", "H -5.637 11.531 7.567", "H -3.597 11.531 6.397", "Si -3.877 15.359 18.573", "Si -0.032 1.884 19.934", "Si -1.958 13.430 21.296", "Si -5.812 7.655 22.657", "Si -0.040 11.498 24.011", "Si -3.898 5.721 25.371", "Si 1.881 9.571 26.740", "Si -1.979 3.796 28.104", "Si -3.905 15.334 29.452", "Si -0.027 3.811 18.575", "Si -0.031 5.735 19.935", "Si -5.808 9.578 21.293", "Si -5.812 11.502 22.653", "Si -3.889 7.653 24.019", "Si -3.893 9.577 25.381", "Si -1.976 5.713 26.729", "Si -1.974 7.639 28.079", "Si -0.059 3.798 29.470", "Si -0.027 7.660 18.573", "Si -0.032 9.583 19.933", "Si 1.892 5.731 21.296", "Si 1.887 7.654 22.658", "Si -3.889 11.497 24.012", "Si -3.895 13.418 25.372", "Si -1.966 9.578 26.740", "Si -1.974 11.502 28.108", "Si -0.052 7.621 29.435", "Si -0.027 11.510 18.574", "Si -3.881 5.735 19.935", "Si 1.891 9.579 21.294", "Si -1.963 3.804 22.652", "Si -3.889 15.350 24.019", "Si -0.043 1.878 25.378", "Si -1.974 13.417 26.733", "Si -5.830 7.643 28.088", "Si -0.052 11.493 29.475", "Si -3.877 7.660 18.573", "Si -3.881 9.582 19.933", "Si -1.958 5.732 21.295", "Si -1.963 7.655 22.658", "Si -0.040 3.799 24.012", "Si -0.045 5.718 25.374", "Si -5.821 9.576 26.742", "Si -5.825 11.496 28.113", "Si -3.900 7.642 29.431", "Si -3.877 11.510 18.575", "Si -3.881 13.434 19.935", "Si -1.958 9.578 21.293", "Si -1.963 11.501 22.652", "Si -0.039 7.650 24.020", "Si -0.042 9.577 25.378", "Si 1.879 5.711 26.733", "Si 1.877 7.634 28.086", "Si -3.897 11.497 29.476", "Si -0.079 1.859 30.807", "Si -5.799 5.737 32.181", "Si -5.828 7.666 33.552", "Si -0.086 11.469 34.892", "Si -4.186 5.677 36.247", "Si -1.675 1.990 37.923", "Si -0.051 5.724 30.838", "Si -5.846 9.551 32.145", "Si -5.815 11.462 33.505", "Si -3.963 7.683 34.995", "Si -3.711 9.650 36.314", "Si -2.224 5.654 37.476", "Si -0.076 9.530 30.793", "Si 1.874 5.729 32.204", "Si 1.859 7.658 33.583", "Si -3.836 11.443 34.797", "Si -3.938 13.340 36.145", "Si -2.668 7.656 38.728", "Si -3.887 5.743 30.816", "Si 1.831 9.539 32.156", "Si -2.049 3.779 33.476", "Si -0.050 -0.062 34.917", "Si -0.015 1.869 36.266", "Si -2.239 13.218 37.755", "Si -3.908 9.547 30.807", "Si -1.978 5.751 32.205", "Si -1.998 7.642 33.646", "Si -0.116 3.671 34.764", "Si -0.170 5.565 36.107", "Si -5.787 10.235 37.418", "Si -3.894 13.427 30.839", "Si -1.987 9.507 32.170", "Si -1.944 11.455 33.455", "Si -0.034 7.711 35.006", "Si -0.053 9.720 36.480", "Si 1.856 4.926 37.297", "Ni -5.909 9.646 39.663", "Ni 0.762 4.292 40.352", "Si -3.842 9.736 38.976", "Si -4.654 11.410 40.766", "Ni -2.938 8.436 42.374", "Ni -4.141 10.683 42.990", "Si -5.251 9.026 41.822", "Si 1.265 3.618 43.608", "La 0.182 7.411 38.327", "Ni -1.326 9.120 40.300", "Si 2.252 5.774 39.511", "Si 0.851 8.255 41.048", "Ni 2.354 5.214 42.407", "Ni 1.233 7.527 43.135", "Si 0.135 5.898 41.759", "Si -1.029 8.252 43.660", "Ni -2.608 11.577 39.570", "Ni -3.596 13.611 40.623", "Si -0.484 11.021 39.109", "Si -5.151 5.395 40.788", "Ni 0.041 9.882 42.422", "Ni -1.037 12.223 43.021", "Si -2.175 10.668 41.735", "Si -3.311 12.891 43.521", "Ni 2.819 8.077 39.727", "Ni -2.457 2.655 40.266", "Si -6.460 7.412 39.197", "Si -0.086 2.122 40.906", "Ni -5.959 6.845 42.403", "Ni 0.505 1.425 43.112", "Si 3.248 7.474 41.966", "Si -1.820 2.056 43.625", "Ni -3.080 5.260 39.677", "Ni -4.381 7.603 40.262", "Si -1.134 4.097 39.058", "Si -2.048 6.922 40.953", "Ni -0.739 3.665 42.420", "Ni -1.815 6.013 43.071", "Si -2.912 4.355 41.806", "Si -4.031 6.754 43.597", "Ni -1.929 9.751 37.843", "Ni -5.640 9.819 45.120", "Ni 0.882 4.400 45.807", "Si -3.377 9.180 44.556", "Si -4.535 11.449 46.327", "Ni -2.984 8.353 47.841", "Ni -5.654 9.815 50.560", "Ni 0.889 4.414 51.219", "Ni -4.146 10.657 48.511", "Si -3.388 9.131 50.023", "Si -5.250 9.027 47.304", "Si 1.280 3.626 49.043", "Si -4.548 11.449 51.804", "Ni -3.007 8.349 53.259", "Ni -4.162 10.658 53.937", "Si -5.272 9.029 52.725", "Si 1.272 3.640 54.471", "Ni -0.258 6.716 45.122", "Ni -1.421 9.057 45.810", "Si 2.004 6.006 44.601", "Si 0.848 8.357 46.333", "Ni 2.397 5.261 47.835", "Ni -0.265 6.731 50.559", "Ni -1.418 9.037 51.223", "Ni 1.244 7.562 48.512", "Si 2.002 6.046 50.026", "Si 0.129 5.935 47.306", "Si -1.020 8.254 49.053", "Si 0.840 8.367 51.804", "Ni 2.382 5.269 53.259", "Ni 1.227 7.579 53.937", "Si 0.117 5.949 52.725", "Si -1.038 8.259 54.471", "Ni -2.579 11.383 45.092", "Ni -3.711 13.664 45.757", "Si -0.325 10.702 44.580", "Si -1.454 12.995 46.318", "Ni 0.084 9.884 47.834", "Ni -2.577 11.356 50.557", "Ni -3.727 13.656 51.219", "Ni -1.066 12.196 48.505", "Si -0.310 10.670 50.020", "Si -2.185 10.584 47.295", "Si -3.332 12.876 49.045", "Si -1.469 12.987 51.803", "Ni 0.073 9.888 53.259", "Ni -1.082 12.198 53.937", "Si -2.192 10.569 52.725", "Si -3.347 12.879 54.471", "Ni 2.822 8.252 45.121", "Ni -2.199 2.878 45.792", "Si -6.427 7.596 44.586", "Si 0.076 2.188 46.330", "Ni -6.066 6.807 47.827", "Ni 2.817 8.272 50.562", "Ni -2.191 2.874 51.223", "Ni 0.474 1.406 48.508", "Si -6.466 7.589 50.019", "Si 3.217 7.468 47.299", "Si -1.799 2.084 49.050", "Si 0.071 2.210 51.804", "Ni -6.087 6.809 53.259", "Ni 0.458 1.419 53.937", "Si 3.197 7.489 52.725", "Si -1.807 2.100 54.471", "Ni -3.336 5.205 45.114", "Ni -4.462 7.526 45.785", "Si -1.082 4.502 44.591", "Si -2.222 6.829 46.337", "Ni -0.694 3.712 47.836", "Ni -3.347 5.196 50.560", "Ni -4.500 7.496 51.220", "Ni -1.834 6.029 48.514", "Si -1.081 4.503 50.024", "Si -2.949 4.408 47.300", "Si -4.099 6.717 49.046", "Si -2.239 6.829 51.803", "Ni -0.697 3.729 53.259", "Ni -1.852 6.039 53.937", "Si -2.962 4.410 52.725", "Si -4.117 6.719 54.471"]}, "notes_on_the_results": {"warnings": ["At the interface r²SCAN puts La 0.39 eV lower as an interstitial, so the main values aren't those of its lowest site.", "Inside NiSi, r²SCAN puts La 0.19 eV lower in place of Si, so the main value from there isn't counted from its lowest site."]}, "run_times": ["r²SCAN relaxation in our DFT code, 46 runs (271 to 272 atoms): 371 to 1,633 s each on 16 vCPUs (AMD EPYC, Intel Xeon).", "search of the dopant's sites with the learned potential PET-MAD (271 atoms): 1,651 s on 16 vCPUs (Intel Xeon).", "r²SCAN single point in our DFT code, 10 runs (2 to 272 atoms): 3 to 324 s each on 16 vCPUs (AMD EPYC).", "r²SCAN single point in our DFT code, 15 runs (271 to 542 atoms): 350 to 808 s each on 32 vCPUs (AMD EPYC).", "r²SCAN relaxation in our DFT code, 2 runs (271 atoms): 708 to 1,056 s each on 32 vCPUs (AMD EPYC).", "run in our DFT code that needed a larger machine, 2 runs (271 atoms): 857 to 909 s each on 60 vCPUs (Intel Xeon).", "r²SCAN single point in our DFT code, 2 runs (271 atoms): 727 to 1,070 s each on 60 vCPUs (AMD EPYC, Intel Xeon).", "HSE06 single point in our DFT code, 4 runs (271 to 272 atoms): 534 to 1,128 s each on 60 vCPUs (Intel Xeon).", "HSE06 single point in our DFT code, 4 runs (271 to 272 atoms): 421 to 474 s each on 32 vCPUs (AMD EPYC).", "HSE06 single point in our DFT code (2 atoms): 7 s on 16 vCPUs (AMD EPYC).", "HSE06 single point in our DFT code (8 atoms): 57 s on 16 vCPUs (AMD EPYC).", "r²SCAN relaxation in our DFT code, 3 runs (542 atoms): 796 to 813 s each on 60 vCPUs (AMD EPYC, Intel Xeon).", "r²SCAN band edges of a bulk crystal in our DFT code, 2 runs (2 atoms): 5 s each on 16 vCPUs (AMD EPYC).", "HSE06 band edges of a bulk crystal in our DFT code (2 atoms): 7 s on 16 vCPUs (AMD EPYC)."]}